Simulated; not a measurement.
{"series": "The ions of AuL (L neutral), in the gas", "what_changes": "the ligand L", "about": "These values are gathered from the members' own records, and the series may have further members that aren't given here. A pair of members is compared in the methods that have both. The methods disagree on it if two put it in opposite orders, each by more than any stated margin, and it's otherwise too close to tell if one is within that margin. Signs are counted likewise. A percentage is null where the mean size is within the margin. Agreement between methods doesn't show that they're right.", "quantities": [{"quantity": "the vertical ionisation energy, in eV", "methods_and_checks": ["Single points in PySCF, in a triple-zeta basis with diffuse functions (quadruple zeta for CCSD(T)), on ωB97X-D3(BJ) structures, with a shared spin–orbit shift and, unless the value is vertical, zero-point energy. A member may never have been made. The check that follows covers only the members that are marked as within it. On 24 measured vertical ionisation energies of transition metals' compounds (d⁰ and d¹⁰ halides and oxides, metallocenes and two carbonyls), ωB97M-V is off by a mean of 0.22 eV (2.3%), which passes the limit of 5% that was set beforehand, as do its trends."], "members": [{"member": "Au(C2H4) (L = C2H4, ethylene)", "ωB97M-V": 6.88, "PBE0-D3(BJ)": 7.07, "r²SCAN-D4": 7.33, "B2GP-PLYP-D3(BJ)": 7.07, "CCSD(T)": 7.13}, {"member": "Au(CO) (L = CO, carbonyl)", "ωB97M-V": 7.68, "PBE0-D3(BJ)": 8.05, "r²SCAN-D4": 8.36, "B2GP-PLYP-D3(BJ)": 7.97, "CCSD(T)": 7.9}, {"member": "Au(N2) (L = N2, dinitrogen)", "note": "Au(N2) has its N2 only loosely held, 3.3 Å from Au at the nearest, with no true bond.", "ωB97M-V": 8.77, "PBE0-D3(BJ)": 9.13, "r²SCAN-D4": 9.43, "B2GP-PLYP-D3(BJ)": 9.11, "CCSD(T)": 9.04}, {"member": "Au(CNMe) (L = CNMe, methyl isocyanide)", "ωB97M-V": 6.24, "PBE0-D3(BJ)": 6.44, "r²SCAN-D4": 6.71, "B2GP-PLYP-D3(BJ)": 6.42, "CCSD(T)": 6.43}, {"member": "Au(PF3) (L = PF3, trifluorophosphine)", "ωB97M-V": 7.31, "PBE0-D3(BJ)": 7.49, "r²SCAN-D4": 7.67, "B2GP-PLYP-D3(BJ)": 7.51, "CCSD(T)": 7.5}, {"member": "Au(PH3) (L = PH3, phosphine)", "ωB97M-V": 6.52, "PBE0-D3(BJ)": 6.7, "r²SCAN-D4": 6.91, "B2GP-PLYP-D3(BJ)": 6.68, "CCSD(T)": 6.71}, {"member": "Au(PMe3) (L = PMe3, trimethylphosphine)", "ωB97M-V": 5.67, "PBE0-D3(BJ)": 5.76, "r²SCAN-D4": 5.91, "B2GP-PLYP-D3(BJ)": 5.77, "CCSD(T)": 5.83}, {"member": "Au(NH3) (L = NH3, ammine)", "ωB97M-V": 6.82, "PBE0-D3(BJ)": 7.06, "r²SCAN-D4": 7.32, "B2GP-PLYP-D3(BJ)": 7.07, "CCSD(T)": 7.07}], "agreement": {"margin": 0.05, "all methods": {"on_each_member's_sign": {"agree": 8, "disagree": 0}, "on_each_pair's_order": {"agree": 27, "disagree": 0, "too_close_to_tell": 1}}, "PBE0-D3(BJ) against ωB97M-V": {"on_each_member's_sign": {"agree": 8, "disagree": 0}, "on_each_pair's_order": {"agree": 27, "disagree": 0, "too_close_to_tell": 1}, "mean_difference": 0.226, "mean_absolute_difference_as_percent_of_the_mean_size": 3.2, "mean_absolute_difference_in_changes_between_members_as_percent_of_their_mean_size": 9.7}, "r²SCAN-D4 against ωB97M-V": {"on_each_member's_sign": {"agree": 8, "disagree": 0}, "on_each_pair's_order": {"agree": 27, "disagree": 0, "too_close_to_tell": 1}, "mean_difference": 0.469, "mean_absolute_difference_as_percent_of_the_mean_size": 6.7, "mean_absolute_difference_in_changes_between_members_as_percent_of_their_mean_size": 15.7}, "B2GP-PLYP-D3(BJ) against ωB97M-V": {"on_each_member's_sign": {"agree": 8, "disagree": 0}, "on_each_pair's_order": {"agree": 27, "disagree": 0, "too_close_to_tell": 1}, "mean_difference": 0.214, "mean_absolute_difference_as_percent_of_the_mean_size": 3.1, "mean_absolute_difference_in_changes_between_members_as_percent_of_their_mean_size": 8.1}, "CCSD(T) against ωB97M-V": {"on_each_member's_sign": {"agree": 8, "disagree": 0}, "on_each_pair's_order": {"agree": 28, "disagree": 0}, "mean_difference": 0.215, "mean_absolute_difference_as_percent_of_the_mean_size": 3.1, "mean_absolute_difference_in_changes_between_members_as_percent_of_their_mean_size": 4.1}}}, {"quantity": "the adiabatic ionisation energy, in eV", "methods_and_checks": ["Single points in PySCF, in a triple-zeta basis with diffuse functions (quadruple zeta for CCSD(T)), on ωB97X-D3(BJ) structures, with a shared spin–orbit shift and, unless the value is vertical, zero-point energy. A member may never have been made. Each ion has the lowest form that any start reached. Other isomers weren't searched for, and may lie lower. The check that follows covers only the members that are marked as within it. On 23 measured adiabatic ionisation energies of transition metals' compounds (small oxides, carbonyls, Cp compounds and three monofluorides), ωB97M-V is off by a mean of 0.22 eV (2.9%), which passes the limit of 5% that was set beforehand, as do its trends."], "members": [{"member": "Au(C2H4) (L = C2H4, ethylene)", "ωB97M-V": 6.65, "PBE0-D3(BJ)": 6.75, "r²SCAN-D4": 6.92, "B2GP-PLYP-D3(BJ)": 6.77, "CCSD(T)": 6.82}, {"member": "Au(CO) (L = CO, carbonyl)", "ωB97M-V": 7.33, "PBE0-D3(BJ)": 7.63, "r²SCAN-D4": 7.9, "B2GP-PLYP-D3(BJ)": 7.57, "CCSD(T)": 7.53}, {"member": "Au(N2) (L = N2, dinitrogen)", "note": "Au(N2) has its N2 only loosely held, 3.3 Å from Au at the nearest, with no true bond. Au(N2)⁺ has 1 new Au–N contact at a bonding distance (2.11 Å). So this value isn't comparable with an intact ion's.", "ωB97M-V": 7.92, "PBE0-D3(BJ)": 8.12, "r²SCAN-D4": 8.22, "B2GP-PLYP-D3(BJ)": 8.13, "CCSD(T)": 8.11}, {"member": "Au(CNMe) (L = CNMe, methyl isocyanide)", "ωB97M-V": 6.18, "PBE0-D3(BJ)": 6.33, "r²SCAN-D4": 6.56, "B2GP-PLYP-D3(BJ)": 6.32, "CCSD(T)": 6.34}, {"member": "Au(PF3) (L = PF3, trifluorophosphine)", "ωB97M-V": 7.12, "PBE0-D3(BJ)": 7.25, "r²SCAN-D4": 7.39, "B2GP-PLYP-D3(BJ)": 7.24, "CCSD(T)": 7.22}, {"member": "Au(PH3) (L = PH3, phosphine)", "ωB97M-V": 6.43, "PBE0-D3(BJ)": 6.56, "r²SCAN-D4": 6.72, "B2GP-PLYP-D3(BJ)": 6.51, "CCSD(T)": 6.55}, {"member": "Au(PMe3) (L = PMe3, trimethylphosphine)", "ωB97M-V": 5.53, "PBE0-D3(BJ)": 5.57, "r²SCAN-D4": 5.67, "B2GP-PLYP-D3(BJ)": 5.55, "CCSD(T)": 5.63}, {"member": "Au(NH3) (L = NH3, ammine)", "ωB97M-V": 6.61, "PBE0-D3(BJ)": 6.79, "r²SCAN-D4": 6.99, "B2GP-PLYP-D3(BJ)": 6.79, "CCSD(T)": 6.79}], "agreement": {"margin": 0.05, "all methods": {"on_each_member's_sign": {"agree": 8, "disagree": 0}, "on_each_pair's_order": {"agree": 27, "disagree": 0, "too_close_to_tell": 1}}, "PBE0-D3(BJ) against ωB97M-V": {"on_each_member's_sign": {"agree": 8, "disagree": 0}, "on_each_pair's_order": {"agree": 27, "disagree": 0, "too_close_to_tell": 1}, "mean_difference": 0.154, "mean_absolute_difference_as_percent_of_the_mean_size": 2.3, "mean_absolute_difference_in_changes_between_members_as_percent_of_their_mean_size": 10.1}, "r²SCAN-D4 against ωB97M-V": {"on_each_member's_sign": {"agree": 8, "disagree": 0}, "on_each_pair's_order": {"agree": 27, "disagree": 0, "too_close_to_tell": 1}, "mean_difference": 0.325, "mean_absolute_difference_as_percent_of_the_mean_size": 4.8, "mean_absolute_difference_in_changes_between_members_as_percent_of_their_mean_size": 15.9}, "B2GP-PLYP-D3(BJ) against ωB97M-V": {"on_each_member's_sign": {"agree": 8, "disagree": 0}, "on_each_pair's_order": {"agree": 27, "disagree": 0, "too_close_to_tell": 1}, "mean_difference": 0.139, "mean_absolute_difference_as_percent_of_the_mean_size": 2.1, "mean_absolute_difference_in_changes_between_members_as_percent_of_their_mean_size": 9.7}, "CCSD(T) against ωB97M-V": {"on_each_member's_sign": {"agree": 8, "disagree": 0}, "on_each_pair's_order": {"agree": 27, "disagree": 0, "too_close_to_tell": 1}, "mean_difference": 0.152, "mean_absolute_difference_as_percent_of_the_mean_size": 2.3, "mean_absolute_difference_in_changes_between_members_as_percent_of_their_mean_size": 5.4}}}, {"quantity": "the adiabatic electron affinity, in eV"}, {"quantity": "the peak of the total cross section for ionisation by electrons, in Å²", "methods_and_checks": ["The binary-encounter-Bethe (BEB) model, on PySCF's Hartree–Fock orbitals with its threshold moved to DFT's ionisation energy, or on G₀W₀'s levels from ωB97X-D3(BJ). Both have core potentials beyond Ne. On 1 measured peak cross section of a transition metal's compound, BEB on Hartree–Fock's levels is off by 0.30 Å² (2.0%), but that is too few to judge."], "members": [{"member": "Au(C2H4) (L = C2H4, ethylene)", "BEB on Hartree–Fock's levels": 11.4, "BEB on G₀W₀'s levels": 13.3}, {"member": "Au(CO) (L = CO, carbonyl)", "BEB on Hartree–Fock's levels": 8.38, "BEB on G₀W₀'s levels": 9.83}, {"member": "Au(N2) (L = N2, dinitrogen)", "note": "Au(N2) has its N2 only loosely held, 3.3 Å from Au at the nearest, with no true bond.", "BEB on Hartree–Fock's levels": 8.81, "BEB on G₀W₀'s levels": 10.0}, {"member": "Au(CNMe) (L = CNMe, methyl isocyanide)", "BEB on Hartree–Fock's levels": 12.4, "BEB on G₀W₀'s levels": 14.4}, {"member": "Au(PF3) (L = PF3, trifluorophosphine)", "BEB on Hartree–Fock's levels": 10.5, "BEB on G₀W₀'s levels": 12.6}, {"member": "Au(PH3) (L = PH3, phosphine)", "BEB on Hartree–Fock's levels": 10.9, "BEB on G₀W₀'s levels": 12.6}, {"member": "Au(PMe3) (L = PMe3, trimethylphosphine)", "BEB on Hartree–Fock's levels": 18.4, "BEB on G₀W₀'s levels": 21.5}, {"member": "Au(NH3) (L = NH3, ammine)", "BEB on Hartree–Fock's levels": 9.96, "BEB on G₀W₀'s levels": 11.8}], "agreement": {"BEB on G₀W₀'s levels against BEB on Hartree–Fock's levels": {"on_each_member's_sign": {"agree": 8, "disagree": 0}, "on_each_pair's_order": {"agree": 27, "disagree": 0, "too_close_to_tell": 1}, "mean_difference": 1.91, "mean_absolute_difference_as_percent_of_the_mean_size": 16.8, "mean_absolute_difference_in_changes_between_members_as_percent_of_their_mean_size": 18.9}}}, {"quantity": "the mean static electronic polarisability, in Å³", "methods_and_checks": ["ωB97M-V without its VV10 term, in PySCF, with all electrons in x2c-TZVPPall and diffuse functions. The polarisability is the electronic part alone, from the dipole in small static fields. The check that follows covers only the members that are marked as within it. On 16 measured polarisabilities (of hydrides, halides, three metallocenes and OsO4), ωB97M-V is off by a mean of 0.31 Å³ (3.6%), which passes the limit of 6% that was set beforehand, as do its trends."], "members": [{"member": "Au(C2H4) (L = C2H4, ethylene)", "ωB97M-V": 10.4}, {"member": "Au(CO) (L = CO, carbonyl)", "ωB97M-V": 9.01}, {"member": "Au(N2) (L = N2, dinitrogen)", "note": "Au(N2) has its N2 only loosely held, 3.3 Å from Au at the nearest, with no true bond.", "ωB97M-V": 7.42}, {"member": "Au(CNMe) (L = CNMe, methyl isocyanide)", "ωB97M-V": 11.8}, {"member": "Au(PF3) (L = PF3, trifluorophosphine)", "ωB97M-V": 9.94}, {"member": "Au(PH3) (L = PH3, phosphine)", "ωB97M-V": 11.5}, {"member": "Au(PMe3) (L = PMe3, trimethylphosphine)", "ωB97M-V": 17.3}, {"member": "Au(NH3) (L = NH3, ammine)", "ωB97M-V": 9.15}]}]}